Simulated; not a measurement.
{"formula": "Sr2Au3In", "space_group": "Fmmm", "property": "relaxed structure and formation energy", "method": {"name": "r²SCAN", "program": "dft", "known_error": "On alloys and other crystals with few anions or none in our tests, it missed measured formation enthalpies by 0.05 eV per atom and volumes by 1.5% on average. Its competing phases and elements may have used any of our builds. Put on one zero, their energies agreed within 0.13 meV per atom in nine of ten, but about one magnetic run in fifty ended in another state."}, "notes": ["A learned potential took the relaxation's first steps, and DFT finished it. No distortion of lower symmetry was looked for, except any that an order of spins or orbitals brings, so the crystal may be unstable against one.", "The values with spin–orbit coupling rest on a further run, with no atom moved. All the others leave it out.", "The hull is built from a list of measured and predicted phases of these elements, in the same method. Most of those were relaxed by a learned potential and then loosely by DFT, which in a few left the potential's cell as it was.", "In our tests the cohesive energies of 22 transition metals missed by 0.4 eV per atom on average, and a compound carries its elements' errors in proportion.", "The states at the Fermi level are averaged over about 0.1 eV.", "A label such as Sr1 counts that element's sites, in the structure's order.", "The formation energy is relative to fcc Sr (ferromagnetic in r²SCAN, unlike the real metal; the moments lower that metal by about 8 meV per Sr atom), fcc Au and tetragonal In.", "Our list of phases has no other structure of this formula, so none was compared."], "values": {"formation_energy_eV_per_atom": -0.713, "energy_above_hull_meV_per_atom": 56, "cohesive_energy_eV_per_atom": 3.42, "band_gap_eV": 0.0, "states_at_fermi_level_per_eV_per_atom": 0.59, "unenhanced_sommerfeld_coefficient_mJ_per_K2_per_mol_of_atoms": 1.4, "density_g_per_cm3": 9.16, "volume_Å3_per_atom": 26.6, "magnetic_order": "none", "formation_energy_with_spin_orbit_eV_per_atom": -0.717, "band_gap_with_spin_orbit_eV": 0.0, "states_at_fermi_level_with_spin_orbit_per_eV_per_atom": 0.56, "dimensions_of_bonding": 3, "is_polar": false, "nearest_neighbours_Å": {"Au–In": 2.73, "Sr–Au": 3.37}, "neighbours": {"Sr1": "8 Au (4 at 3.39 and 4 at 3.42 Å), 4 In at 3.43 Å and 2 Sr at 4.03 Å", "Sr2": "10 Au (2 at 3.37, 4 at 3.40 and 4 at 3.46 Å), 2 In at 3.45 Å and 1 Sr at 3.87 Å", "Au1": "1 In at 2.74 Å, 2 Au at 2.79 Å and 6 Sr (2 at 3.37 and 4 at 3.42 Å)", "Au2": "1 In at 2.73 Å, 2 Au at 2.78 and 2.79 Å and 6 Sr (2 at 3.39, 2 at 3.40 and 2 at 3.46 Å)", "In": "3 Au (2 at 2.73 and 1 at 2.74 Å) and 6 Sr (4 at 3.43 and 2 at 3.45 Å)"}, "lowest_mixture_of_other_formulas": [{"formula": "SrAu2", "space_group": "Imma", "share_of_atoms": 0.5, "formation_energy_eV_per_atom": -0.793, "structure_is_from": "the Materials Project"}, {"formula": "SrAuIn", "space_group": "Pnma", "share_of_atoms": 0.5, "formation_energy_eV_per_atom": -0.745, "structure_is_from": "the Materials Project"}], "energy_above_that_mixture_meV_per_atom": 56}, "structure": {"cell": {"a": 8.069, "b": 9.609, "c": 16.471}, "sites": [["Sr", "8f", 0.25, 0.25, 0.25], ["Sr", "8g", 0.24, 0, 0], ["Au", "8i", 0, 0, 0.1675], ["Au", "16m", 0, 0.247, 0.4157], ["In", "8i", 0, 0, 0.3336]], "relaxed_in": "r²SCAN", "before_relaxation": {"source": "a calculated one from the Alexandria database", "space_group": "Fmmm", "cell": {"a": 8.032, "b": 9.723, "c": 16.7}, "sites": [["Sr", "8f", 0.25, 0.25, 0.25], ["Sr", "8g", 0.2406, 0, 0], ["Au", "8i", 0, 0, 0.1674], ["Au", "16m", 0, 0.2467, 0.4158], ["In", "8i", 0, 0, 0.3332]]}}, "notes_on_the_results": {"notes": ["No lower state came from starting with parallel spins."]}, "run_times": {"relaxation_and_ground_state": ["The learned potential PET-MAD, first guess at the structure, which DFT may not use (12 atoms): 13 s on 4 vCPUs (AMD EPYC).", "r²SCAN single point, 3 runs (12 atoms): from 16 s (32 k-points, spin-polarised) to 42 s (135 k-points, light settings) on 4 vCPUs (Intel Xeon), summing to 83 s.", "r²SCAN single point, 2 runs (12 atoms, 135 k-points, spin-polarised, light settings): 6 to 14 s each on 16 vCPUs.", "r²SCAN relaxation (12 atoms, 128 k-points, 4 steps): 9 s on 16 vCPUs (AMD EPYC).", "r²SCAN single point with band energies (12 atoms, 189 k-points, bands at 137 k-points): 19 s on 16 vCPUs (AMD EPYC).", "r²SCAN single point with density of states (12 atoms, 63 k-points, 504-point k-mesh for the density of states): 19 s on 16 vCPUs (Intel Xeon).", "r²SCAN+SOC single point with density of states (12 atoms, 63 k-points, 504-point k-mesh for the density of states): 2.0 min on 16 vCPUs (Intel Xeon).", "Together these used 57 vCPU-minutes."]}}